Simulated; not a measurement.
{"material": "ZrPd₃ on Ge(111)", "family": "metallic compounds on silicon and germanium", "design": {"semiconductor": "Ge", "face": "(111)", "contact": "ZrPd3"}, "name": "ZrPd₃ on Ge(111)", "semiconductor": "Ge", "semiconductor_face": "(111)", "contact": "ZrPd3", "contact_structure": "relaxed from COD 1523504", "contact_space_group": "P6_3/mmc", "spin": "none, so any magnetic order is left out", "terminating_element": null, "segregated_element": null, "method": "Periodic cells of alternating semiconductor and contact, each with two interfaces and its own orientation of the contact, which takes the strain. The learned potential PET-MAD chose each cell's endings and arrangement. Our DFT code then relaxed all but the semiconductor's middle in r²SCAN (PAW, 480 eV). A barrier joins r²SCAN's Fermi level to the bulk's HSE06 band edges through the electrostatic potential in that middle, with spin–orbit coupling in the valence edge. It and the interface energy are means of the cell's two interfaces. The interface energy is against the bulk semiconductor and the strained contact, whose strain energy is the learned potential's, at the chemical potentials given, which are in the middle of any range that is left free, and against the pure element for any added atoms. That with no reservoir has each cell at the potentials that favour it least, of those that the two crystals allow. A relaxation has settled once its forces are under 0.12 eV/Å and the next step promises under 0.03 eV, or once they are under 0.35 eV/Å and two steps have gained under 0.03 eV.", "check_against_measurements": {"summary": "This method failed its comparison with measurements on such contacts. Against published barriers of 12 compound contacts on Si and Ge, half of them sputtered nitrides and most with one reading, it was 0.30 eV off (root mean square). The difference between two contacts was 0.36 eV off, which is worse than the 0.26 eV of predicting none, and had the right sign in only 7 of 18 pairs that differ by 0.2 eV or more. Three of the nitrides, including the worst miss, had an amorphous layer at the interface, which the calculation lacks, but it fails without them too. SiGe and interface energies are unchecked. So these values are this method's, and aren't known to be a real contact's.", "properties": {}}, "known_limit": "In the comparison with measurements, six of the seven contacts on Ge whose electron barriers were calculated under 0.35 eV measure 0.49 to 0.60 eV. So a low calculated electron barrier on Ge, or a high one for holes, is probably not a real contact's.", "notes": ["every interface is clean and at 0 K; the search lets the outer 3 to 4 Å of each crystal mix, which for a reactive metal can take up most or all of the contact, as that may be only 11 Å thick", "the search is short and can miss the lowest arrangement, and the barriers have no image lowering or band bending", "the k-mesh is shifted to leave out the zone's centre, so states at a band's very edge aren't sampled; a negative barrier means that the Fermi level lies in the band, and its size is rough", "VASP supplied the band edges' small steps from the k-mesh to the true extrema, and the spin–orbit shift"], "caution": "Some of these results are doubtful; see the notes after them.", "electron_barrier_eV": 0.69, "hole_barrier_eV": -0.04, "hse06_band_gap_eV": 0.65, "interface_energy_J_per_m2": 0.91, "interface_energy_with_no_reservoir_J_per_m2": 1.29, "values_are": "means over the cells", "cells_without_a_result": 0, "barrier_standard_error_eV": 0.14, "barrier_standard_error_is": "from the 0.14 eV by which such a contact's cells usually scatter", "chemical_potentials_against_the_elements_eV": {"Ge": 0.0, "Zr": -1.72, "Pd": -0.57}, "cells": [{"contact_face": "(10-10)", "contact_strains_percent": [-0.9, -5.9], "area_angstrom2": 97.6, "formula": "Ge110Pd74Zr22", "electron_barrier_eV": 0.69, "hole_barrier_eV": -0.04, "interface_energy_J_per_m2": 0.91, "depth_of_the_deepest_atom_whose_bonding_differs_from_the_bulks_angstrom": 4.1, "k_mesh": [4, 4, 1], "largest_force_eV_per_angstrom": 0.053, "relaxation_settled": true, "thickest_mixed_layer_angstrom": 4.5, "contact_atoms": 96, "contact_atoms_over_3.6_angstrom_from_the_semiconductors": 43, "structure_from_the_learned_potential": {"lattice_angstrom": [[-2.007, 10.427, 0.0], [-8.027, -6.951, 0.0], [-2.332, 1.628, 40.263]], "species": ["Pd", "Zr", "Pd", "Zr", "Ge", "Pd", "Pd", "Pd", "Ge", "Pd", "Pd", "Ge", "Zr", "Zr", "Zr", "Pd", "Pd", "Pd", "Zr", "Ge", "Pd", "Pd", "Ge", "Ge", "Ge", "Pd", "Pd", "Ge", "Ge", "Ge", "Ge", "Ge", "Ge", "Pd", "Ge", "Ge", "Ge", "Ge", "Ge", "Ge", "Ge", "Ge", "Ge", "Ge", "Ge", "Ge", "Ge", "Ge", "Ge", "Ge", "Ge", "Ge", "Ge", "Ge", "Ge", "Ge", "Ge", "Ge", "Ge", "Ge", "Ge", "Ge", "Ge", "Ge", "Ge", "Ge", "Ge", "Ge", "Ge", "Ge", "Ge", "Ge", "Ge", "Ge", "Ge", "Ge", "Ge", "Ge", "Ge", "Ge", "Ge", "Ge", "Ge", "Ge", "Ge", "Ge", "Ge", "Ge", "Ge", "Ge", "Ge", "Ge", "Ge", "Ge", "Ge", "Ge", "Ge", "Ge", "Ge", "Ge", "Ge", "Ge", "Ge", "Ge", "Ge", "Ge", "Ge", "Ge", "Ge", "Ge", "Ge", "Ge", "Ge", "Ge", "Ge", "Ge", "Ge", "Ge", "Pd", "Pd", "Ge", "Pd", "Pd", "Ge", "Ge", "Ge", "Pd", "Ge", "Ge", "Ge", "Ge", "Pd", "Pd", "Pd", "Ge", "Ge", "Pd", "Pd", "Pd", "Ge", "Ge", "Ge", "Zr", "Pd", "Pd", "Zr", "Pd", "Pd", "Pd", "Pd", "Zr", "Zr", "Pd", "Pd", "Zr", "Zr", "Pd", "Pd", "Pd", "Pd", "Pd", "Pd", "Zr", "Zr", "Pd", "Pd", "Pd", "Pd", "Pd", "Pd", "Pd", "Pd", "Pd", "Pd", "Pd", "Pd", "Zr", "Zr", "Pd", "Pd", "Pd", "Pd", "Zr", "Zr", "Pd", "Pd", "Zr", "Zr", "Pd", "Pd", "Pd", "Pd", "Pd", "Pd", "Zr", "Zr", "Pd", "Pd", "Pd", "Pd", "Pd", "Pd", "Pd", "Pd", "Pd", "Pd"], "cartesian_positions_angstrom": [[-2.587, 2.974, -15.653], [-8.625, -2.192, -15.678], [-6.629, -0.438, -15.622], [-4.575, 1.271, -15.593], [-2.567, 8.906, -15.085], [-8.785, 3.79, -15.026], [-4.602, 7.358, -14.907], [-6.692, 5.607, -14.802], [-6.457, 3.105, -14.172], [-2.082, 6.524, -14.183], [-7.23, -3.939, -14.148], [-3.072, -0.669, -14.066], [-4.138, 4.701, -13.995], [-5.218, -2.215, -13.848], [-1.094, 1.076, -13.681], [-1.694, 3.827, -13.135], [-7.715, -1.157, -13.117], [-5.749, 0.825, -13.113], [-8.508, 1.68, -13.031], [-3.595, 1.991, -12.573], [-3.207, 8.67, -12.56], [-8.064, 4.466, -12.33], [-5.964, 5.973, -12.191], [-7.906, -4.2, -11.73], [-2.057, 6.37, -11.721], [-5.419, 3.587, -11.548], [-3.494, -0.48, -11.349], [-5.872, -1.043, -11.306], [-2.039, 10.389, -11.162], [-3.085, 4.167, -10.916], [-4.548, 7.586, -10.878], [-5.829, -3.484, -10.817], [-7.831, 0.396, -10.782], [-1.87, 1.835, -10.687], [-5.995, 3.424, -9.007], [-3.982, -0.042, -8.89], [-10.02, 3.487, -8.66], [-2.064, 3.487, -8.617], [-4.059, 6.936, -8.534], [-7.984, 0.038, -8.413], [-5.945, -3.532, -8.398], [-2.044, 1.113, -7.845], [-5.906, 1.21, -7.829], [-7.932, 4.516, -7.821], [-4.132, 4.576, -7.79], [-8.034, -2.346, -7.8], [-2.035, 8.127, -7.778], [-3.984, -2.244, -7.726], [-8.027, -2.317, -5.325], [-2.007, 8.11, -5.325], [-6.02, 1.158, -5.325], [-8.027, 4.634, -5.325], [-2.007, 1.158, -5.325], [-4.013, 4.634, -5.325], [-4.013, -2.317, -5.325], [-6.02, -1.158, -4.506], [-8.027, 2.317, -4.506], [-4.013, 2.317, -4.506], [-6.02, 5.793, -4.506], [-8.027, -4.634, -4.506], [-2.007, 5.793, -4.506], [-2.007, -1.158, -4.506], [-6.02, -1.158, -2.048], [-8.027, 2.317, -2.048], [-4.013, 2.317, -2.048], [-6.02, 5.793, -2.048], [-8.027, -4.634, -2.048], [-2.007, 5.793, -2.048], [-2.007, -1.158, -2.048], [-4.013, 0.0, -1.229], [-6.02, 3.476, -1.229], [-2.007, 3.476, -1.229], [-4.013, 6.951, -1.229], [-6.02, -3.476, -1.229], [-8.027, 0.0, -1.229], [-2.007, 10.427, -1.229], [-4.013, 0.0, 1.229], [-6.02, 3.476, 1.229], [-2.007, 3.476, 1.229], [-4.013, 6.951, 1.229], [-6.02, -3.476, 1.229], [-8.027, 0.0, 1.229], [0.0, 0.0, 1.229], [-2.007, 1.158, 2.048], [-4.013, 4.634, 2.048], [-8.027, -2.317, 2.048], [-2.007, 8.11, 2.048], [-4.013, -2.317, 2.048], [-6.02, 1.158, 2.048], [-8.027, 4.634, 2.048], [-2.007, 1.158, 4.506], [-4.013, 4.634, 4.506], [-8.027, -2.317, 4.506], [-2.007, 8.11, 4.506], [-4.013, -2.317, 4.506], [-6.02, 1.158, 4.506], [-8.027, 4.634, 4.506], [-8.027, -4.634, 5.325], [-2.007, 5.793, 5.325], [-6.02, -1.158, 5.325], [-8.027, 2.317, 5.325], [-2.007, -1.158, 5.325], [-4.013, 2.317, 5.325], [-6.02, 5.793, 5.325], [-5.989, -1.157, 7.707], [-1.995, -1.175, 7.758], [-8.068, -4.63, 7.808], [-1.987, 5.796, 7.858], [-4.038, 2.352, 7.81], [-5.989, 5.816, 7.864], [-8.01, 2.287, 7.823], [-4.013, 0.02, 8.569], [-6.043, -3.439, 8.578], [-2.043, 3.495, 8.753], [-2.002, 10.431, 8.739], [-7.943, -0.039, 8.676], [-3.963, 6.995, 8.752], [-6.054, 3.477, 8.75], [-8.048, 2.676, 10.617], [-3.25, 3.133, 11.013], [-1.644, -0.417, 10.864], [-6.45, -3.075, 10.976], [-4.246, 0.354, 10.986], [-6.783, -0.424, 10.954], [-4.105, -2.225, 11.076], [-7.23, -5.577, 11.178], [-3.722, 7.472, 11.166], [-0.88, 3.668, 11.295], [-5.697, 2.742, 11.375], [-1.335, 7.852, 11.966], [-4.424, 5.221, 11.948], [-7.026, 4.858, 12.446], [-1.496, 1.412, 12.537], [-8.155, -1.417, 12.923], [-3.495, -0.561, 13.191], [-5.811, -3.316, 13.336], [-4.412, 1.92, 13.473], [-3.105, 9.124, 13.529], [-5.344, 7.318, 13.498], [-6.372, 0.284, 13.764], [-2.095, 3.711, 13.712], [-7.423, -6.266, 13.781], [-2.754, 6.404, 14.325], [-8.722, 1.128, 14.459], [-4.807, 4.648, 14.4], [-6.891, 3.042, 14.434], [-4.964, -1.388, 15.118], [-0.897, 2.07, 15.318], [-7.023, -3.107, 15.364], [-2.862, 0.301, 15.355], [-3.452, 2.906, 16.191], [-7.455, -0.593, 16.286], [-8.441, 4.64, 16.207], [-4.401, 8.072, 16.065], [-2.377, 9.79, 16.205], [-6.432, 6.364, 16.065], [-1.462, 4.664, 16.207], [-5.446, 1.176, 16.129], [-1.936, 7.219, 17.017], [-5.958, 3.774, 16.994], [-3.925, 5.534, 17.002], [-7.9, 2.045, 17.064], [-7.946, -4.058, 17.841], [-3.917, -0.595, 17.74], [-1.916, 1.16, 17.867], [-5.916, -2.324, 17.869], [-2.44, 3.778, 18.689], [-6.416, 0.284, 18.704], [-9.433, 3.758, 18.703], [-5.428, 7.237, 18.625], [-4.44, 2.034, 18.662], [-8.438, -1.453, 18.72], [-3.423, 8.969, 18.652], [-7.426, 5.502, 18.674], [-2.926, 6.379, 19.496], [-6.924, 2.897, 19.535], [-4.937, 4.65, 19.548], [-8.927, 1.152, 19.555], [-0.924, 2.024, 20.306], [-4.932, -1.466, 20.327], [-2.919, 0.298, 20.281], [-6.912, -3.179, 20.338], [-5.435, 1.166, 21.249], [-1.423, 4.637, 21.242], [-2.409, 9.834, 21.164], [-6.444, 6.362, 21.203], [-4.422, 8.099, 21.203], [-8.43, 4.614, 21.244], [-3.45, 2.9, 21.172], [-7.424, -0.581, 21.22], [-3.948, 5.492, 22.072], [-7.951, 2.007, 22.13], [-5.906, 3.765, 22.143], [-1.896, 7.255, 22.091], [-1.895, 1.184, 22.698], [-5.948, -2.321, 22.88], [-3.925, -0.577, 22.856], [-7.932, -4.044, 22.9], [-4.372, 1.984, 23.833], [-8.433, -1.433, 23.745], [-3.415, 9.007, 23.658], [-7.438, 5.487, 23.799], [-6.458, 0.303, 23.764], [-2.445, 3.762, 23.664], [-5.451, 7.219, 23.69], [-9.441, 3.743, 23.712]]}, "structure_relaxed_in_r2scan": {"lattice_angstrom": [[-2.007, 10.427, 0.0], [-8.027, -6.951, 0.0], [-2.313, 1.647, 40.233]], "species": ["Pd", "Zr", "Pd", "Zr", "Ge", "Pd", "Pd", "Pd", "Ge", "Pd", "Pd", "Ge", "Zr", "Zr", "Zr", "Pd", "Pd", "Pd", "Zr", "Ge", "Pd", "Pd", "Ge", "Ge", "Ge", "Pd", "Pd", "Ge", "Ge", "Ge", "Ge", "Ge", "Ge", "Pd", "Ge", "Ge", "Ge", "Ge", "Ge", "Ge", "Ge", "Ge", "Ge", "Ge", "Ge", "Ge", "Ge", "Ge", "Ge", "Ge", "Ge", "Ge", "Ge", "Ge", "Ge", "Ge", "Ge", "Ge", "Ge", "Ge", "Ge", "Ge", "Ge", "Ge", "Ge", "Ge", "Ge", "Ge", "Ge", "Ge", "Ge", "Ge", "Ge", "Ge", "Ge", "Ge", "Ge", "Ge", "Ge", "Ge", "Ge", "Ge", "Ge", "Ge", "Ge", "Ge", "Ge", "Ge", "Ge", "Ge", "Ge", "Ge", "Ge", "Ge", "Ge", "Ge", "Ge", "Ge", "Ge", "Ge", "Ge", "Ge", "Ge", "Ge", "Ge", "Ge", "Ge", "Ge", "Ge", "Ge", "Ge", "Ge", "Ge", "Ge", "Ge", "Ge", "Ge", "Ge", "Pd", "Pd", "Ge", "Pd", "Pd", "Ge", "Ge", "Ge", "Pd", "Ge", "Ge", "Ge", "Ge", "Pd", "Pd", "Pd", "Ge", "Ge", "Pd", "Pd", "Pd", "Ge", "Ge", "Ge", "Zr", "Pd", "Pd", "Zr", "Pd", "Pd", "Pd", "Pd", "Zr", "Zr", "Pd", "Pd", "Zr", "Zr", "Pd", "Pd", "Pd", "Pd", "Pd", "Pd", "Zr", "Zr", "Pd", "Pd", "Pd", "Pd", "Pd", "Pd", "Pd", "Pd", "Pd", "Pd", "Pd", "Pd", "Zr", "Zr", "Pd", "Pd", "Pd", "Pd", "Zr", "Zr", "Pd", "Pd", "Zr", "Zr", "Pd", "Pd", "Pd", "Pd", "Pd", "Pd", "Zr", "Zr", "Pd", "Pd", "Pd", "Pd", "Pd", "Pd", "Pd", "Pd", "Pd", "Pd"], "cartesian_positions_angstrom": [[-2.612, 2.957, -15.584], [-8.638, -2.204, -15.638], [-6.645, -0.436, -15.617], [-4.601, 1.255, -15.595], [-2.57, 8.877, -15.086], [-8.837, 3.752, -15.037], [-4.628, 7.351, -14.89], [-6.717, 5.606, -14.811], [-6.504, 3.111, -14.207], [-2.118, 6.52, -14.164], [-7.23, -3.973, -14.139], [-3.08, -0.667, -14.084], [-4.162, 4.712, -13.946], [-5.264, -2.182, -13.88], [-1.066, 1.032, -13.549], [-1.662, 3.83, -13.135], [-7.747, -1.12, -13.138], [-5.782, 0.876, -13.147], [-8.562, 1.688, -12.999], [-3.576, 2.02, -12.553], [-3.238, 8.643, -12.542], [-8.04, 4.394, -12.32], [-6.03, 5.934, -12.149], [-7.902, -4.215, -11.72], [-2.064, 6.326, -11.67], [-5.42, 3.547, -11.542], [-3.478, -0.418, -11.371], [-5.844, -1.018, -11.371], [-2.038, 10.38, -11.109], [-3.071, 4.134, -10.908], [-4.621, 7.598, -10.868], [-5.873, -3.45, -10.798], [-7.846, 0.365, -10.776], [-1.863, 1.817, -10.63], [-5.999, 3.415, -9.012], [-3.993, -0.045, -8.879], [-10.011, 3.481, -8.629], [-2.068, 3.497, -8.588], [-4.067, 6.93, -8.535], [-7.988, 0.028, -8.4], [-5.942, -3.529, -8.382], [-2.05, 1.102, -7.837], [-5.91, 1.206, -7.828], [-7.918, 4.514, -7.818], [-4.148, 4.567, -7.789], [-8.025, -2.346, -7.797], [-2.037, 8.112, -7.776], [-3.986, -2.241, -7.724], [-8.027, -2.317, -5.325], [-2.007, 8.11, -5.325], [-6.02, 1.158, -5.325], [-8.027, 4.634, -5.325], [-2.007, 1.158, -5.325], [-4.013, 4.634, -5.325], [-4.013, -2.317, -5.325], [-6.02, -1.158, -4.506], [-8.027, 2.317, -4.506], [-4.013, 2.317, -4.506], [-6.02, 5.793, -4.506], [-8.027, -4.634, -4.506], [-2.007, 5.793, -4.506], [-2.007, -1.158, -4.506], [-6.02, -1.158, -2.048], [-8.027, 2.317, -2.048], [-4.013, 2.317, -2.048], [-6.02, 5.793, -2.048], [-8.027, -4.634, -2.048], [-2.007, 5.793, -2.048], [-2.007, -1.158, -2.048], [-4.013, 0.0, -1.229], [-6.02, 3.476, -1.229], [-2.007, 3.476, -1.229], [-4.013, 6.951, -1.229], [-6.02, -3.476, -1.229], [-8.027, 0.0, -1.229], [-2.007, 10.427, -1.229], [-4.013, 0.0, 1.229], [-6.02, 3.476, 1.229], [-2.007, 3.476, 1.229], [-4.013, 6.951, 1.229], [-6.02, -3.476, 1.229], [-8.027, 0.0, 1.229], [0.0, 0.0, 1.229], [-2.007, 1.158, 2.048], [-4.013, 4.634, 2.048], [-8.027, -2.317, 2.048], [-2.007, 8.11, 2.048], [-4.013, -2.317, 2.048], [-6.02, 1.158, 2.048], [-8.027, 4.634, 2.048], [-2.007, 1.158, 4.506], [-4.013, 4.634, 4.506], [-8.027, -2.317, 4.506], [-2.007, 8.11, 4.506], [-4.013, -2.317, 4.506], [-6.02, 1.158, 4.506], [-8.027, 4.634, 4.506], [-8.027, -4.634, 5.325], [-2.007, 5.793, 5.325], [-6.02, -1.158, 5.325], [-8.027, 2.317, 5.325], [-2.007, -1.158, 5.325], [-4.013, 2.317, 5.325], [-6.02, 5.793, 5.325], [-5.962, -1.193, 7.702], [-1.992, -1.207, 7.774], [-8.043, -4.652, 7.817], [-1.982, 5.781, 7.853], [-4.021, 2.309, 7.805], [-5.984, 5.794, 7.867], [-7.985, 2.253, 7.814], [-4.006, -0.012, 8.601], [-6.024, -3.465, 8.582], [-2.027, 3.475, 8.717], [-1.97, 10.39, 8.709], [-7.925, -0.082, 8.627], [-3.96, 6.963, 8.774], [-6.032, 3.441, 8.716], [-8.091, 2.652, 10.628], [-3.219, 3.091, 10.925], [-1.616, -0.458, 10.87], [-6.444, -3.089, 10.975], [-4.308, 0.406, 11.018], [-6.804, -0.412, 10.915], [-4.103, -2.221, 11.042], [-7.21, -5.591, 11.195], [-3.704, 7.424, 11.209], [-0.87, 3.654, 11.279], [-5.692, 2.784, 11.295], [-1.263, 7.801, 11.974], [-4.388, 5.145, 11.933], [-6.966, 4.904, 12.425], [-1.504, 1.404, 12.5], [-8.083, -1.456, 12.925], [-3.496, -0.622, 13.15], [-5.781, -3.297, 13.322], [-4.397, 1.938, 13.509], [-3.102, 9.104, 13.536], [-5.319, 7.287, 13.546], [-6.338, 0.305, 13.684], [-2.106, 3.71, 13.637], [-7.432, -6.244, 13.767], [-2.717, 6.403, 14.224], [-8.717, 1.182, 14.515], [-4.811, 4.675, 14.443], [-6.894, 3.083, 14.359], [-4.958, -1.387, 15.115], [-0.915, 2.096, 15.279], [-7.032, -3.087, 15.325], [-2.854, 0.297, 15.296], [-3.448, 2.92, 16.196], [-7.45, -0.58, 16.252], [-8.447, 4.68, 16.175], [-4.398, 8.09, 16.087], [-2.374, 9.817, 16.196], [-6.435, 6.399, 16.1], [-1.459, 4.675, 16.196], [-5.443, 1.193, 16.113], [-1.928, 7.234, 17.003], [-5.961, 3.791, 16.991], [-3.917, 5.549, 17.02], [-7.898, 2.064, 17.071], [-7.949, -4.04, 17.789], [-3.914, -0.577, 17.699], [-1.919, 1.171, 17.835], [-5.92, -2.308, 17.853], [-2.438, 3.789, 18.686], [-6.413, 0.295, 18.681], [-9.432, 3.776, 18.689], [-5.434, 7.254, 18.636], [-4.447, 2.048, 18.639], [-8.44, -1.444, 18.695], [-3.421, 8.979, 18.639], [-7.436, 5.515, 18.664], [-2.924, 6.392, 19.512], [-6.921, 2.912, 19.54], [-4.941, 4.668, 19.518], [-8.928, 1.161, 19.52], [-0.933, 2.03, 20.271], [-4.935, -1.46, 20.303], [-2.923, 0.307, 20.244], [-6.919, -3.166, 20.303], [-5.43, 1.174, 21.228], [-1.432, 4.651, 21.228], [-2.409, 9.835, 21.136], [-6.454, 6.371, 21.206], [-4.426, 8.107, 21.183], [-8.439, 4.633, 21.224], [-3.462, 2.922, 21.149], [-7.431, -0.574, 21.191], [-3.961, 5.508, 22.084], [-7.946, 2.014, 22.102], [-5.909, 3.778, 22.161], [-1.894, 7.265, 22.094], [-1.906, 1.196, 22.661], [-5.953, -2.308, 22.866], [-3.933, -0.58, 22.833], [-7.946, -4.023, 22.864], [-4.372, 1.983, 23.828], [-8.444, -1.423, 23.73], [-3.42, 8.996, 23.629], [-7.464, 5.506, 23.803], [-6.46, 0.305, 23.713], [-2.458, 3.782, 23.641], [-5.46, 7.218, 23.692], [-9.457, 3.75, 23.659]]}}], "notes_on_the_results": {"notes": ["at hole barriers under 0.02 eV the Fermi level is inside r²SCAN's own valence band, whose holes may hold the barrier up", "in its cell the two crystals have mixed, so the interface isn't abrupt: the barrier there is that of the mixed layer found, and not of the contact's own crystal and face, and the interface energy includes the heat of that reaction, as far as this thin cell and short search let it go", "the search could add or remove atoms at the chemical potentials given, as if from a reservoir, and the interface energy includes what that gained; had the two crystals been their only source, with pure elements left over, the same cells would give 1.29 J/m², or less if those elements reacted in turn"]}, "run_times": ["structure search with the learned potential PET-MAD, 2 runs (201 to 206 atoms): 1,477 to 1,773 s each on 16 vCPUs (AMD EPYC).", "r²SCAN relaxation in our DFT code (206 atoms): 553 s on 60 vCPUs (AMD EPYC).", "r²SCAN single point in our DFT code (206 atoms): 1,281 s on 60 vCPUs (AMD EPYC)."]}